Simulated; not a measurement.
{"formula": "Ba2CaBi2CuF14", "space_group": "C2/c", "property": "relaxed structure and formation energy", "method": {"name": "r²SCAN+U (U = 3 eV on Cu)", "program": "dft", "known_error": "On oxides, oxysalts and halides of mono- and divalent Cu in our tests, each left out of the fit of its elements' energies, it missed measured formation enthalpies by 0.02 eV per atom on average. Its competing phases and elements may have used any of our builds. Put on one zero, their energies agreed within 0.13 meV per atom in nine of ten, but about one magnetic run in fifty ended in another state."}, "notes": ["The values with spin–orbit coupling rest on a further run, with no atom moved and the spins started along c. All the others leave it out. In our tests on four compounds of Pb, formation energies lay 0.12 eV per atom below measured enthalpies on average without the coupling, and 0.03 below with it.", "The hull is built from a list of measured and predicted phases of these elements, in the same method. Most of those were relaxed by a learned potential and then loosely by DFT, which in a few left the potential's cell as it was.", "The energies of the metals with a U, and of O₂, F₂ and Cl₂, each have a shift that is fitted to measured formation enthalpies.", "A label such as F1 counts that element's sites, in the structure's order.", "Our list of phases has no other structure of this formula, so none was compared.", "The relaxed crystal is itself among the listed phases, one from the Materials Project.", "In our tests on five chlorides and bromides, the gap in r²SCAN with a U was up to 1.5 eV too narrow. We have tested no fluoride, whose gap may be several eV too narrow.", "r²SCAN+U can choose the wrong magnetic order, or give one to a crystal that really has none.", "Where Cu is beyond divalent, the gap and the moments can be false: r²SCAN with a U gave both to LaCuO₃, whose films are paramagnetic metals (Wang et al., arXiv:2504.07369, 2025)."], "caution": "Some of these results are doubtful; see the notes after them.", "values": {"formation_energy_eV_per_atom": -3.212, "energy_above_hull_meV_per_atom": 54, "band_gap_eV": 2.94, "gap_is_direct": true, "least_direct_gap_eV": 2.94, "density_g_per_cm3": 5.64, "volume_Å3_per_atom": 15.63, "magnetic_order": "ferromagnetic", "kind_of_order_is_decided_in_this_method": false, "net_moment_μB_per_formula_unit": 1.0, "formation_energy_with_spin_orbit_eV_per_atom": -3.153, "band_gap_with_spin_orbit_eV": 2.93, "dimensions_of_bonding": 3, "is_polar": false, "nearest_neighbours_Å": {"Cu–F": 1.89, "Bi–F": 2.18, "Ca–F": 2.23, "Ba–F": 2.59}, "neighbours": {"Ba": "9 F at 2.59 to 2.93 Å", "Ca": "8 F at 2.23 to 2.51 Å", "Bi": "7 F at 2.18 to 2.55 Å", "Cu": "6 F (2 at 1.89, 2 at 2.00 and 2 at 2.35 Å) [CuF₆ octahedron, uneven bonds, angles 84 to 96°]", "F1": "1 Cu at 2.00 Å, 1 Ca at 2.43 Å, 1 Bi at 2.55 Å and 1 Ba at 2.85 Å", "F2 and F4": "1 Ca at 2.23 to 2.31 Å, 1 Bi at 2.26 Å and 1 Ba at 2.59 to 2.71 Å", "F3": "1 Cu at 1.89 Å, 1 Bi at 2.49 Å (Cu–F–Bi 106°) and 1 Ba at 2.85 Å", "F5": "1 Bi at 2.33 Å, 1 Cu at 2.35 Å (Bi–F–Cu 105°) and 2 Ba at 2.76 and 2.82 Å", "F6": "1 Bi at 2.18 Å, 1 Ca at 2.51 Å and 1 Ba at 2.73 Å", "F7": "1 Bi at 2.22 Å and 2 Ba at 2.72 and 2.93 Å"}, "shortest_distances_of_other_pairs_Å": {"Bi–Cu": 3.53, "Ca–Bi": 3.69, "Ba–Bi": 3.82}, "lowest_mixture_of_other_formulas": [{"formula": "Ba4Bi3F17", "space_group": "P1", "share_of_atoms": 0.6, "formation_energy_eV_per_atom": -3.461, "structure_is_from": "the Materials Project"}, {"formula": "CaCuF4", "space_group": "I4/mcm", "share_of_atoms": 0.3, "formation_energy_eV_per_atom": -3.088, "structure_is_from": "the Materials Project"}, {"formula": "BiF3", "space_group": "Pnma", "share_of_atoms": 0.1, "formation_energy_eV_per_atom": -2.628, "structure_is_from": "the Materials Project"}], "energy_above_that_mixture_meV_per_atom": 54}, "structure": {"cell": {"a": 13.957, "b": 5.417, "c": 16.542, "beta": 91.65}, "sites": [["Ba", "8f", 0.1884, 0.4192, 0.3832], ["Ca", "4e", 0, 0.968, 0.25], ["Bi", "8f", 0.0984, 0.4786, 0.1209], ["Cu", "4a", 0, 0, 0], ["F", "8f", 0.0204, 0.1214, 0.3877], ["F", "8f", 0.0362, 0.3589, 0.8274], ["F", "8f", 0.0705, 0.2934, 0.9844], ["F", "8f", 0.1172, 0.2648, 0.2378], ["F", "8f", 0.1425, 0.215, 0.5301], ["F", "8f", 0.1506, 0.2161, 0.6961], ["F", "8f", 0.2461, 0.1016, 0.8886]], "relaxed_in": "r²SCAN+U (U = 3 eV on Cu)", "before_relaxation": {"source": "a calculated one from the Alexandria database", "space_group": "C2/c", "cell": {"a": 14.309, "b": 5.532, "c": 16.693, "beta": 90.92}, "sites": [["Ba", "8f", 0.1863, 0.406, 0.3804], ["Ca", "4e", 0, 0.9448, 0.25], ["Bi", "8f", 0.1035, 0.4589, 0.122], ["Cu", "4a", 0, 0, 0], ["F", "8f", 0.0201, 0.1145, 0.3894], ["F", "8f", 0.0321, 0.3698, 0.8322], ["F", "8f", 0.0782, 0.279, 0.9894], ["F", "8f", 0.1139, 0.2398, 0.2394], ["F", "8f", 0.1475, 0.2432, 0.5324], ["F", "8f", 0.1541, 0.2405, 0.6995], ["F", "8f", 0.2448, 0.1305, 0.8848]]}}, "notes_on_the_results": {"notes": ["DFT reaches this structure both by itself and after a learned potential has taken the relaxation's first steps. No distortion of lower symmetry was looked for, except any that an order of spins or orbitals brings, so the crystal may be unstable against one.", "The lowest orders that were compared lie within 1 meV per magnetic atom of each other, so in this method the crystal would order only below about 10 K, if at all, unless other pairs of spins couple more strongly.", "Through its 9 F, Ba shares a face with 1 Bi, edges with 1 Ba, 1 Ca, 2 Bi and 1 Cu, and corners with 2 Ba, 2 Ca, 2 Bi and 2 Cu. Through its 8 F, Ca shares edges with 2 Ba and 4 Bi, and corners with 4 Ba and 2 Cu. Through its 7 F, Bi shares a face with 1 Ba, edges with 2 Ba, 2 Ca and 1 Cu, and corners with 2 Ba and 1 Cu. Through its 6 F, Cu shares edges with 2 Ba and 2 Bi, and corners with 4 Ba, 2 Ca and 2 Bi.", "The formation energy is relative to bcc Ba, fcc Ca, rhombohedral Bi, Cu's fitted energy and F₂'s fitted energy.", "The magnetic order is undecided, since the lowest states are too close to rank with confidence.", "Occupations of the d shells' natural orbitals, out of 1 for each spin, with U = 3 eV on Cu: Cu, majority 1.00 × 2, 0.99 × 3 and minority 1.00 × 3, 0.99, 0.21.", "The electrons with a U may settle in several states, and this is the lowest that a search found in this cell.", "The band gap is direct, at the zone-boundary point k = (0.5, 0.5, 0). Both edges of the gap belong to the minority spin. Here k is in the reciprocal axes of the conventional cell."]}, "run_times": {"relaxation_and_ground_state": ["The learned potential PET-MAD, first guess at the structure, which DFT may not use (40 atoms): 18 s on 4 vCPUs (AMD EPYC).", "r²SCAN+U single point, 22 runs: from 10 s (40 atoms, 24 k-points, light settings) to 92 s (160 atoms, 6 k-points, spin-polarised, light settings) on 16 vCPUs, summing to 13 min.", "r²SCAN+U search for the lowest filling of the orbitals, 2 runs (40 atoms, 5 k-points, spin-polarised, light settings): 2.9 to 3.9 min each on 4 vCPUs (AMD EPYC).", "r²SCAN+U search for the lowest filling of the orbitals (40 atoms, 9 k-points, spin-polarised, light settings): 12 s on 16 vCPUs (AMD EPYC).", "r²SCAN+U relaxation, 2 runs (40 atoms, spin-polarised): 44 s (12 k-points, 6 steps) and 57 s (24 k-points, 7 steps) on 16 vCPUs (AMD EPYC).", "r²SCAN+U single point with band energies, 3 runs (40 atoms, spin-polarised): from 24 s (12 k-points, bands at 11 k-points) to 81 s (80 k-points, bands at 38 k-points) on 16 vCPUs (AMD EPYC), summing to 2.8 min.", "r²SCAN+U+SOC single point with band energies (40 atoms, 12 k-points, bands at 11 k-points): 72 s on 16 vCPUs (AMD EPYC).", "Together these used 5.4 vCPU-hours."]}}